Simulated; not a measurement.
{"molecule": "NiCpH", "what": "The cross section and rate for the ionisation of (cyclopentadienyl)hydridonickel by electrons, with its polarisability, in the gas", "formula": "C5H6Ni", "ligands": {"Cp": "cyclopentadienyl"}, "about": "Each species is calculated as one molecule in vacuum, in its lowest form found. Molecules are chosen to fill series, and some have never been made.", "series": ["The ions of MCpH, in the gas", "The ions of NiHX, in the gas", "The ions of NiCpX, in the gas", "The ions of NiCp₂₋ₙHₙ, in the gas"], "method": {"structure": "The lowest form found of the neutral, a triplet, from starts that the learned potential OrbMol-v2 proposed. It was relaxed in ωB97X-D3(BJ), in PySCF.", "cross_section": "The binary-encounter-Bethe (BEB) model of Kim and Rudd (Phys. Rev. A 50, 3954), a formula with no fitted constant, on the binding and kinetic energies of Hartree–Fock orbitals from PySCF 2.15.1. Those are in def2-TZVP. The level with the largest share (89%) of the orbital that ωB97X-D3(BJ)'s ion lacks is moved to ωB97M-V's vertical ionisation energy, as is any that lies above that, and the others keep Hartree–Fock's energies, which are often too deep. The rates depend strongly on those levels, so they're rougher than the peak. It's the total over all the ions that a collision gives, but leaves out excitation followed by autoionisation. Orbitals of like energies are listed together. Atoms beyond Ne have that basis uncontracted, and SBKJC core potentials, after Huo and Kim (Chem. Phys. Lett. 319, 576). Ionisation from those cores is left out.", "on_G₀W₀'s_levels": "The same sum, on ωB97X-D3(BJ)'s orbitals in that basis, with their binding energies from PySCF's G₀W₀ (density-fitted, by analytic continuation), and with no level moved. Each estimates a band of the photoelectron spectrum, without spin–orbit coupling, though beyond about 20 eV a real band often breaks up into satellites. Levels that DFT puts deeper than 40 eV only keep DFT's energies, and are marked so. A level's make-up is Löwdin's, in the free atoms' orbitals. Each spin has levels of its own, which only roughly stand for the ion's multiplets.", "dipole_and_polarisability": "ωB97M-V without its VV10 term, in PySCF, with all electrons in x2c-TZVPPall and diffuse functions. The polarisability is the electronic part alone, from the dipole in small static fields."}, "checks_against_measurements": ["On 1 measured peak cross section of a transition metal's compound, BEB on Hartree–Fock's levels is off by 0.30 Å² (2.0%), but that is too few to judge. BEB on G₀W₀'s levels is off by 9.7%.", "The rates, and the cross sections away from the peak, aren't checked.", "On 23 measured first photoelectron bands of transition metals' compounds (mostly closed shells), G₀W₀ is off by a mean of 0.25 eV (2.6%) and at most 0.7 eV, which passes the limit of 5% that was set beforehand. Their deeper levels aren't checked.", "On 16 measured polarisabilities (of hydrides, halides, three metallocenes and OsO4), ωB97M-V is off by a mean of 0.31 Å³ (3.6%), which passes the limit of 6% that was set beforehand, as do its trends. It had no case like this one, so this counts as unchecked."], "doubts": ["Some of these results are doubtful; see the notes after them."], "vertical_ionisation_energy_eV": {"ωB97M-V": 8.5, "PBE0-D3(BJ)": 8.41, "r²SCAN-D4": 8.15, "B2GP-PLYP-D3(BJ)": 8.71, "CCSD(T)": 8.47}, "Hartree–Fock_orbitals_[binding_eV,kinetic_eV,electrons]": [[8.9, 35.4, 2, "moved to the ionisation energy"], [9.4, 34.4, 2], [10.4, 19.9, 1], [11.1, 23.5, 1], [14.6, 39.9, 4], [15.2, 41.9, 3], [15.3, 52.9, 2], [15.4, 30.5, 1], [16.5, 209.1, 2], [17.1, 197.6, 1], [18.5, 184.9, 1], [18.6, 221.4, 2], [19.8, 44.0, 1], [20.2, 111.4, 1], [20.4, 163.9, 2], [20.5, 38.4, 2], [20.7, 113.5, 2], [26.6, 43.4, 4], [32.5, 38.3, 2], [86.1, 125.7, 3], [93.0, 127.6, 3], [132.7, 66.3, 1], [138.5, 66.9, 1], [305.9, 435.9, 10]], "BEB_cross_section_Å²": {"10 eV": 0.365, "12 eV": 1.22, "15 eV": 2.51, "20 eV": 5.12, "30 eV": 9.06, "50 eV": 12.5, "70 eV": 13.3, "100 eV": 13.1, "200 eV": 10.8, "500 eV": 6.69, "1000 eV": 4.17}, "its_peak": {"eV": 78, "Å²": 13.4}, "BEB_rate_coefficient_for_Maxwellian_electrons_m³_per_s": {"kT = 2 eV": {"value": 5.7e-16, "with_the_methods'_highest_and_lowest_ionisation_energies": [5.3e-16, 6.5e-16]}, "kT = 3 eV": {"value": 3.7e-15, "with_the_methods'_highest_and_lowest_ionisation_energies": [3.6e-15, 4e-15]}, "kT = 5 eV": {"value": 2e-14, "with_the_methods'_highest_and_lowest_ionisation_energies": [2e-14, 2.1e-14]}, "kT = 10 eV": {"value": 9.6e-14, "with_the_methods'_highest_and_lowest_ionisation_energies": [9.4e-14, 9.8e-14]}}, "on_G₀W₀'s_levels": {"G₀W₀_levels_[binding_eV,kinetic_eV,electrons,make-up]": [[8.5, 58.2, 1, "66% C 2p"], [8.7, 53.8, 1, "91% C 2p"], [9.3, 37.8, 1, "64% C 2p, 22% H 1s"], [9.5, 64.9, 1, "77% C 2p, 20% Ni 3d"], [9.8, 29.4, 1, "49% H 1s, 29% C 2p"], [10.0, 217.3, 2, "91% Ni 3d"], [10.1, 86.1, 1, "35% H 1s, 35% Ni 3d"], [10.9, 206.7, 1, "85% Ni 3d"], [11.3, 231.0, 2, "94% Ni 3d"], [11.9, 217.3, 1, "87% Ni 3d"], [12.8, 131.9, 1, "43% Ni 3d, 42% C 2p"], [13.0, 116.7, 1, "44% C 2p, 38% Ni 3d"], [13.5, 38.8, 2, "78% C 2p"], [13.5, 53.2, 1, "70% C 2p"], [13.6, 43.4, 1, "75% C 2p"], [14.1, 33.7, 1, "81% C 2p"], [14.1, 98.7, 1, "50% C 2p, 34% Ni 3d"], [14.1, 129.2, 1, "48% Ni 3d, 36% C 2p"], [14.2, 37.2, 2, "70% C 2p, 26% H 1s"], [14.3, 57.4, 1, "68% C 2p"], [18.0, 29.9, 2, "54% C 2p, 29% H 1s"], [18.4, 37.6, 4, "48% C 2p, 25% C 2s"], [23.0, 43.0, 4, "55% C 2s, 30% C 2p"], [27.6, 38.8, 2, "63% C 2s, 26% C 2p"], [74.0, 125.4, 3, "100% Ni 3p", "DFT's"], [76.5, 126.5, 3, "100% Ni 3p", "DFT's"], [115.0, 66.0, 1, "98% Ni 3s", "DFT's"], [117.4, 66.4, 1, "98% Ni 3s", "DFT's"], [280.0, 435.4, 10, "99% C 1s", "DFT's"]], "BEB_cross_section_Å²": {"10 eV": 0.266, "12 eV": 1.07, "15 eV": 2.59, "20 eV": 5.53, "30 eV": 10.0, "50 eV": 14.0, "70 eV": 15.1, "100 eV": 15.1, "200 eV": 12.7, "500 eV": 7.94, "1000 eV": 4.98}, "its_peak": {"eV": 83, "Å²": 15.2}, "BEB_rate_coefficient_for_Maxwellian_electrons_m³_per_s": {"kT = 2 eV": 5.3e-16, "kT = 3 eV": 3.7e-15, "kT = 5 eV": 2.1e-14, "kT = 10 eV": 1e-13}, "agreement": "Its first level, at 8.51 eV, is within 1% of ωB97M-V's vertical ionisation energy. Its peak is 14% above that on Hartree–Fock's levels, and its rate at kT = 3 eV is 2% below theirs."}, "in_ωB97M-V": {"dipole_moment_D": 1.97, "mean_polarisability_Å³": 11.9}, "atoms_in_ωB97X-D3(BJ)_Å": "Ni 0.000 0.000 0.000; C 1.768 -0.356 1.187; C 2.072 0.581 0.169; C 1.259 1.730 0.374; C 0.463 1.505 1.524; C 0.766 0.213 2.021; H 2.209 -1.336 1.300; H 2.786 0.442 -0.630; H 1.239 2.612 -0.249; H -0.286 2.175 1.917; H 0.305 -0.264 2.873; H -1.484 0.022 -0.420", "notes_on_the_results": {"doubts": ["In ωB97M-V, NiCpH⁺ at the neutral's structure is a mixture of spins (⟨S²⟩ is 1.04, against 0.75 for a pure doublet), and no energy is corrected for that."]}, "run_times": ["ωB97X-D3(BJ) relaxations of a neutral species, with its vibrations, and its single points in four functionals and with spin–orbit coupling, and its ions at that structure, its Hartree–Fock orbitals and its dipole in small fields, in PySCF (12 atoms): 1,574 s on 8 vCPUs (AMD EPYC).", "ωB97X-D3(BJ) single points of a neutral and its cation, with the neutral's Hartree–Fock orbitals and G0W0 levels, in PySCF (12 atoms): 181 s on 4 vCPUs (Intel Xeon)."]}